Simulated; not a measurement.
{"film": "amorphous In₂O₃", "defect": "one H in an oxygen vacancy", "method": "Plane-wave PAW DFT in VASP 6.6.1, with the potentials In_d, Ga_d_GW, Zn, O and H, at 450 eV, in a periodic amorphous cell of about 72 metal atoms, made self-consistent at the one k-point (¼, ¼, ¼). Each run begins with a rough one in PBEsol, which in a charged cell gives a BRMIX warning, as it starts from neutral atoms. Every run is a single point at a structure that r²SCAN relaxed in our DFT code, in a cell that a learned potential had quenched. A defect's structure is a minimum from a search about one site. It needn't be the lowest there, nor its charge the stable one. The cell has one defect for about 100 O, and a uniform background cancels any charge. Its O are matched to the perfect film's by the least movement, which also names any vacant site, and a distance from the defect is from the nearest of that site and its H. r²SCAN and LAK are meta-GGAs, and HSE06 is a screened hybrid. A quadrupole coupling, as NMR sees it, is C_Q = eQV_zz/h, where V_zz is the largest principal value in size of the electric field gradient at the nucleus, with the atoms at rest and no spin. η is that tensor's asymmetry, from 0 to 1, and near 1 the sign of C_Q means little. Q is 2.85783 for ²H, −25.58 for ¹⁷O, 772 for ¹¹⁵In, 107 for ⁷¹Ga and 122 for ⁶⁷Zn, in mb (Pyykkö, Mol. Phys. 116, 1328, 2018), the last good to 8%. The cores are frozen, so their polarisation is left out. The atoms described are any H, any hydroxyl's O, the nearest metal to any H on metal and, where electrons are trapped, the nearby metal or pair of metals whose spheres gain most s electrons in r²SCAN. Beside an H, those must also match the metals that hold the electrons in our DFT code. If that leaves no O or no metal, the most changed one is added, which is that within 4 Å whose 1s level the defect moves most, up or down. In, Ga and Zn count as bonded to O within 2.65, 2.35 and 2.5 Å, and to H within 2.45, 2.2 and 2.25, and H to O within 1.3.", "film's_making": "The film is modelled by 7 cubic, periodic and stoichiometric cells of 180 atoms, with no surface and no hydrogen of their own. A learned potential cooled each from a melt, at 30 K/ps from 1,900 to 700 K, at no pressure. Most compositions were cooled more slowly, but those like this one then tend to crystallise. 5 more of this film's cells were dropped for beginning to crystallise. r²SCAN relaxed the cells to zero pressure, though a cube keeps a shear stress of about 1 GPa, and aged them: it put a vacancy (neutral, and +2) or a proton at each O, or a hydride beside each metal atom, relaxed, undid that and relaxed again, and kept any form that was over 0.04 eV lower with no O–O or metal–metal bond. A wider search can still find lower ones. A sputtered or ALD film isn't made so, and its structure may differ.", "known_errors": "Against PySCF's r²SCAN with all electrons in 11 small molecules, the gradients at In, Ga and Zn were on average 10 to 12% too small with the usual potentials, and 2 to 4% with semicore ones, which free the next s and p shells. With either they were about 4% too small at O, and 3% too large at H. In four cells of amorphous InGaZnO₄, semicore potentials raised In's by 10%, Ga's by 9% and Zn's by 4%. No value here is corrected for that. In five defects' cells with the usual potentials, a cutoff of 600 eV or four k-points moved an element's in r²SCAN by under 1% on average. No larger cell was tried, and no second code has repeated a film.", "lab_check": "Against seven measured couplings of Zn, Ga and O in crystalline oxides and hydroxides, r²SCAN's median miss was 20%, which misses our bar of 15%, LAK's 20% and HSE06's 18%. r²SCAN's were 20 to 26% too small at three Ga, 43% at the one Zn, and up to 17% too large at three O. With semicore potentials, which we tried afterwards, its median miss was 18%. We found none at In or H, or in a film.", "series": "Quadrupole couplings: single H atoms in oxygen vacancies in amorphous In₂O₃", "cell": {"name": "cell 5, site 153", "atoms_with_no_defect": "In72 O108", "side_Å": 13.43, "film's_density_g/cm³": 6.77}, "charge": "+1", "hydrogen_is": "H on metal", "metals_about_the_vacant_site_in_the_perfect_film": "In4", "atoms_within_4_Å_of_the_defect_or_described_below,_by_their_numbers_in_this_cell,_xyz_in_Å": "the vacant site: 1.09 -1.57 0.52; H 179: 0.00 0.00 0.00; O 88: 0.24 -2.97 0.45; In 63: -1.16 -1.43 0.18; In 71: 0.29 2.00 -0.02; In 43: 0.78 -2.67 2.60; In 20: 2.57 0.23 1.31; In 3: 1.09 -3.03 -1.53; O 178: 2.21 1.26 -0.42; O 82: 2.87 -1.68 -1.37; O 177: 0.92 1.49 1.95; O 81: -2.57 -0.21 -0.79; O 132: 2.12 -1.07 2.98; O 141: -0.85 -1.22 2.47; O 113: -0.62 2.25 -1.89; O 106: -0.68 -1.95 -2.19; O 98: 2.62 -3.74 2.00; In 21: 3.80 -2.94 0.43; O 79: -1.37 2.57 1.30; In 34: -0.85 1.10 2.99; O 104: 4.32 -1.07 1.30; O 116: 2.55 -4.41 -0.66; In 36: -2.31 0.96 -2.47; In 40: 3.22 0.43 -1.98; O 84: 1.72 0.29 -3.43; O 151: -3.10 -2.21 1.17", "nuclei": [{"nucleus": "²H of atom 179", "is": "an H on metal", "neighbours_(and_how_many_O_each_metal_has)": "In at 1.85 Å (5 O), In at 2.02 Å (5 O); nearest O at 2.58 and 2.62 Å", "C_Q_MHz": {"r²SCAN": 0.062, "LAK": 0.065, "HSE06": 0.064}, "η": {"r²SCAN": 0.11, "LAK": 0.11, "HSE06": 0.11}}, {"nucleus": "¹⁷O of atom 88", "is": "the most changed O within 4 Å", "neighbours_(and_how_many_O_each_metal_has)": "In at 2.10 Å (5 O), In at 2.15 Å (6 O), In at 2.23 Å (6 O)", "from_the_defect_Å": 1.64, "in_the_perfect_film": "In at 2.16 Å (5 O), In at 2.23 Å (6 O), In at 2.25 Å (6 O), In at 2.60 Å (6 O)", "moved_from_there_Å": 1.05, "in_the_perfect_film_in_r²SCAN": {"C_Q_MHz": -2.55, "η": 0.27}, "C_Q_MHz": {"r²SCAN": 3.61, "LAK": 3.19, "HSE06": 3.98}, "η": {"r²SCAN": 0.31, "LAK": 0.34, "HSE06": 0.3}}, {"nucleus": "¹¹⁵In of atom 63", "is": "the nearest metal to an H on metal", "neighbours": "O at 2.10, 2.10, 2.31, 2.32 and 2.48 Å; H at 1.85 Å; nearest metal In at 3.25 Å", "from_the_defect_Å": 1.85, "in_the_perfect_film": "O at 2.15, 2.18, 2.25, 2.26, 2.27 and 2.38 Å; nearest metal In at 2.98 Å", "moved_from_there_Å": 0.38, "in_the_perfect_film_in_r²SCAN": {"C_Q_MHz": -173, "η": 0.64}, "C_Q_MHz": {"r²SCAN": 262, "LAK": 262, "HSE06": 274}, "η": {"r²SCAN": 0.9, "LAK": 0.87, "HSE06": 0.93}}], "other_atoms_within_4_Å": {"columns": "the atom (and its neighbours), its distance from the defect in Å, C_Q in MHz in the perfect film in r²SCAN, the same here in r²SCAN, LAK and HSE06, and η here in r²SCAN", "rows": ["In 71 (5 O and 1 H, was 5 O) 2.02 178 -97 -96 -101 0.92", "In 43 (6 O) 2.37 178 97 97 102 0.96", "In 20 (5 O, was 6 O) 2.46 -140 -269 -264 -288 0.90", "In 3 (6 O) 2.52 174 174 172 184 0.49", "O 178 (In3) 2.58 4.57 4.63 4.16 4.95 0.53", "O 82 (In4) 2.59 -2.99 -3.18 -3.04 -3.36 0.32", "O 177 (In4) 2.62 2.22 2.41 2.29 2.55 0.24", "O 81 (In3) 2.69 4.55 4.94 4.49 5.28 0.70", "O 132 (In4) 2.71 3.14 4.14 3.91 4.35 0.17", "O 141 (In4) 2.78 2.04 2.10 2.00 2.18 0.33", "O 113 (In4) 3.01 -0.90 -0.60 0.49 -0.67 0.93", "O 106 (In4) 3.01 3.96 3.24 3.17 3.35 0.52", "O 98 (In4) 3.04 -1.13 0.64 0.58 0.71 0.33", "In 21 (6 O) 3.04 153 174 172 182 0.98", "O 79 (In4) 3.19 -1.31 -1.40 -1.24 -1.56 0.74", "In 34 (6 O) 3.30 -349 -313 -311 -331 0.28", "O 104 (In4) 3.36 1.89 1.79 1.71 1.90 0.27", "O 116 (In4) 3.40 1.14 -1.21 -1.20 -1.20 0.15", "In 36 (5 O) 3.52 -156 171 168 180 0.75", "In 40 (5 O) 3.80 149 188 186 197 0.48", "O 84 (In4) 3.85 -1.23 -1.27 -1.19 -1.32 0.31", "O 151 (In4) 3.98 1.72 1.93 1.91 1.98 0.51"]}, "run_times": ["r²SCAN ground state, with core levels and field gradients, in VASP, 2 runs (180 atoms): 348 to 911 s each on 16 vCPUs (AMD EPYC).", "LAK ground state, with core levels and field gradients, in VASP (180 atoms): 827 s on 16 vCPUs (Intel Xeon).", "HSE06 ground state, with core levels and field gradients, in VASP (180 atoms): 3,480 s on 16 vCPUs (AMD EPYC)."]}